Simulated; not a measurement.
{"formula": "LiZnP", "space_group": "F-43m", "property": "an insulator's gap by GW with its levels iterated, and r²SCAN's screening held", "method": {"name": "evGW₀, starting from the crystal as relaxed in r²SCAN", "program": "VASP 6.6.1; our DFT code", "as_run": ["evGW₀, by VASP on top of our DFT code's G₀W₀, on the structure that r²SCAN relaxed in our DFT code, without spin–orbit coupling or phonons. The levels in G are iterated, while the orbitals and the screening stay r²SCAN's."], "by_quantity": ["band gap, least direct gap: evGW₀"], "in_general": "The quasiparticle levels are put back into the Green's function until they reproduce themselves, while the orbitals and the screening stay r²SCAN's. That suits s and p semiconductors, and fails where r²SCAN's bands are poor. Spin–orbit coupling and phonons are left out. On nine simple solids it missed measured gaps, with phonons' effect removed, by 0.1 eV on average and 0.4 at worst. Our DFT code calculates the first step and VASP the further cycles. Our own scripts extrapolate the first step in plane waves and k-points, add the cycles' change, and interpolate onto denser bands."}, "notes": ["evGW₀, by VASP on top of our DFT code's G₀W₀, on the structure that r²SCAN relaxed in our DFT code, without spin–orbit coupling or phonons. The levels in G are iterated, while the orbitals and the screening stay r²SCAN's.", "Convergence: the first step is our DFT code's, extrapolated in its k-mesh and basis. What the cycles add to it is VASP's, on 64 k-points with the screening cut off at 100 eV. The numerical error is about ±0.08 eV, its largest part from the first step's extrapolations."], "values": {"band_gap_by_evGW₀_in_eV": 2.15, "least_direct_gap_by_evGW₀_in_eV": 2.75}, "structure": {"cell": {"a": 5.705}, "sites": [["Li", "4a", 0, 0, 0], ["Zn", "4b", 0.5, 0.5, 0.5], ["P", "4c", 0.25, 0.25, 0.25]], "relaxed_in": "r²SCAN", "starting_structure": "a measured one from the Crystallography Open Database"}, "notes_on_the_results": {"notes": ["Band gap by evGW₀: 2.15 eV, indirect, from Γ to X. The least direct gap is 2.75 eV, at Γ.", "Between the two edge states r²SCAN gives a gap of 1.58 eV, one step of GW from it gives 2.08 and evGW₀ gives 2.15.", "One step keeps only the share Z of the correction, 0.77 at the top and 0.80 at the bottom, and iterating the levels restores part of the rest."], "on_the_method": {"caveats": ["The numerical error is about ±0.08 eV, its largest part from the first step's extrapolations."], "uncertainty_of_the_calculation": {"band gap": "0.08 eV"}}}, "run_times": {"this_calculation": ["Our DFT code, G₀W₀@r²SCAN quasiparticle energies with their ground state, 7 runs (3 atoms): from 4 s (4×4×4 k-mesh, 115 bands, 100 eV screening cutoff) to 16 s (2×2×2 k-mesh, 1,563 bands, 600 eV screening cutoff) on 4 vCPUs (AMD EPYC), summing to 55 s.", "Our DFT code, r²SCAN single point with band energies, 2 runs (3 atoms, 6×6×6 k-mesh): 3 s (bands at 9 k-points) and 3 s (bands at 16 k-points) on 4 vCPUs (AMD EPYC)."]}}